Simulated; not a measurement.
{"formula": "SrCa2Sn9", "space_group": "P4/mmm", "property": "electric field gradients and quadrupole couplings", "method": {"name": "r²SCAN", "program": "dft", "known_error": "In our tests on 74 crystals, 83 quadrupole couplings of various elements lay typically 10% from the measured ones, and within 25% four times in five, though small ones can be far off."}, "notes": ["The gradients are for atoms at rest. Vzz is the tensor's principal value of largest size. A coupling is the size of eQVzz/h, for the isotope's tabulated quadrupole moment Q (Stone, IAEA, INDC(NDS)-0833, 2021). A site's number counts its element's sites in the structure's order.", "Spin–orbit coupling is left out, which can move the gradients at and beside Sn. In our tests it moved some heavy elements' by next to nothing, and Bi's in Bi₂Se₃ by over half.", "The remaining notes are on the crystal's structure and ground state.", "r²SCAN puts grey tin, the reference for Sn, about 0.1 eV per atom too far below white tin, the metal (against the real difference in Mehl et al., arXiv:2010.07168). So a metal's formation energy can be about 0.1 eV too high for each Sn atom, as our fit to measured intermetallics also finds, with a wide scatter. That changes its energy above the hull only where elemental Sn is a competing phase."], "caution": "Some of these results are doubtful; see the notes after them.", "values": {"sites": {"Sr": {"Vzz_1e21_V_per_m2": 0.75, "asymmetry": 0.0, "isotope": "87Sr", "quadrupole_coupling_size_MHz": 5.54, "highest_NQR_line_MHz": 0.923}, "Ca": {"Vzz_1e21_V_per_m2": -0.17, "asymmetry": 0.0, "Vzz_axis": "along c", "isotope": "43Ca", "quadrupole_coupling_size_MHz": 0.166, "highest_NQR_line_MHz": 0.036}, "Sn1": {"Vzz_1e21_V_per_m2": 15.6, "asymmetry": 0.0}, "Sn2": {"Vzz_1e21_V_per_m2": 13.4, "asymmetry": 0.01}, "Sn3": {"Vzz_1e21_V_per_m2": 11.3, "asymmetry": 0.0}, "Sn4": {"Vzz_1e21_V_per_m2": 13.3, "asymmetry": 0.01}}}, "structure": {"cell": {"a": 4.785, "c": 14.274}, "sites": [["Sr", "1a", 0, 0, 0], ["Ca", "2g", 0, 0, 0.3357], ["Sn", "1c", 0.5, 0.5, 0], ["Sn", "2e", 0, 0.5, 0.5], ["Sn", "2h", 0.5, 0.5, 0.3356], ["Sn", "4i", 0, 0.5, 0.1719]], "relaxed_in": "r²SCAN", "starting_structure": "a calculated one from the Alexandria database"}, "ground_state": {"method": "r²SCAN", "program": "dft", "energy_above_hull_meV_per_atom": 65, "magnetic_order": "none"}, "notes_on_the_results": {"notes": ["At Ca, a coarser mesh of k-points changes the gradient by 7%.", "At Sr, Sn1, Sn2, Sn3 and Sn4, a coarser mesh of k-points may change the gradient by up to a quarter, or by 0.04 × 10²¹ V/m² where it is small."]}, "run_times": {"this_property": ["r²SCAN single point with electric field gradients (12 atoms, 588 k-points): 12 s on 16 vCPUs (AMD EPYC).", "r²SCAN single point with electric field gradients (12 atoms, 288 k-points): 29 s on 4 vCPUs (AMD EPYC).", "Together these used 5.1 vCPU-minutes."]}}